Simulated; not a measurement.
{"formula": "RbKHg2As2", "space_group": "P-3m1", "property": "optical response and colour of a metal", "method": {"name": "r²SCAN+rVV10", "program": "dft", "known_error": "In our tests on 21 metals, its reflectance near 633 nm missed the measured one by 4 percentage points in the median, but by 19 to 28 in copper, TiN and AuAl₂, and in an earlier test by 38 in VN."}, "notes": ["The spectrum is that of independent particles, without local fields or spin–orbit coupling. The free electrons' damping isn't calculated, but taken as 0.1 eV. The transitions between bands are smeared by 0.1 eV, and their lifetimes, which would smooth peaks and dips, are left out.", "A reflectance is a flat surface's at normal incidence, and the colour is that of its mirror reflection in daylight. They and ε are means over polarisations. The film is free-standing and has that mean ε, and the sunlight is AM1.5G. The sphere is far smaller than the wavelength, and a value for a range is a mean over photon energy."], "caution": "Some of these results are doubtful; see the notes after them.", "values": {"unscreened_plasma_energy_of_free_electrons_eV": null, "polarisation_of_plasmon_and_onset": "none, as they are those of the mean ε", "lowest_plasmon_eV": null, "interband_onset_eV": null, "reflectance_percent": {"450 nm": 38, "550 nm": 32, "633 nm": 28, "650 nm": 28}, "permittivity_at_633_nm": {"ε1": 8.7, "ε2": 4.8}, "interband_ε2": {"0.5 eV": 12, "0.75 eV": 8.2, "1 eV": 7.7, "1.25 eV": 7.1, "1.5 eV": 5.6, "2 eV": 4.8, "3 eV": 13, "5 eV": 3.9}, "colour_CIELAB": {"L*": 64, "a*": -4, "b*": -8, "C*": 9}, "sunlight_absorbed_by_an_opaque_piece_percent": 68, "daylight_through_a_10_nm_film_percent": 49, "width_of_hyperbolic_range_eV": 0.0, "absorption_of_a_small_sphere_in_water_um2_per_um3": {"400 to 700 nm": 7.9, "700 to 1350 nm": 3.8}, "mean_interband_ε2_from_800_to_2500_nm": 7.7}, "structure": {"cell": {"a": 4.55, "c": 10.084}, "sites": [["Rb", "1a", 0, 0, 0], ["K", "1b", 0, 0, 0.5], ["Hg", "2d", "1/3", "2/3", 0.2624], ["As", "2d", "1/3", "2/3", 0.7424]], "relaxed_in": "r²SCAN+rVV10", "starting_structure": "a calculated one from the Open Quantum Materials Database"}, "ground_state": {"method": "r²SCAN+rVV10", "program": "dft", "energy_above_hull_meV_per_atom": 0, "magnetic_order": "none"}, "notes_on_the_results": {"notes": ["In this method it is a semimetal, whose few free carriers depend on how the Fermi level is smeared. Their plasma energy comes out about 0.8 eV (1.0 across c and 0.1 along c), which is too rough to count as a value, and the plasmon gets none either.", "Up to 8 eV, the mean ε₂ of the transitions between bands has local peaks of 14 at 3.1 eV and 3.8 at 7.0 eV. It is already over 1 at 0.3 eV, the lowest energy that is looked at, so no onset is given.", "At 633 nm, by axis, ε is 9.8 + 7.2i across c and 6.4 + 0.12i along c. Depending on the polarisation, it reflects 33% across c and 19% along c, a contrast of 14 points.", "The absorption of a small sphere of it in water has no strong, clear peak between 0.5 and 5 eV, but rises to 85 μm² per μm³ by 5 eV. The sphere's plasmon needs ε₁ near −3.5 and a small ε₂.", "From 3.21 eV to 7.28 eV, ε₁ is negative for one polarisation and positive for another, and that is the widest of several such stretches. But to count as hyperbolic it has to be larger in size than ε₂ in both, and no such range is 0.05 eV wide. Within that stretch it comes nearest at 4.00 eV, where ε is −5.4 + 7.3i across c and 6.3 + 3.1i along c.", "The remaining notes are on the crystal's structure and ground state.", "The ground state's bands, in r²SCAN+rVV10, touch or overlap only slightly, and that functional can close a real gap."]}, "run_times": {"this_property": ["r²SCAN+rVV10 single point with independent-particle optics (6 atoms, 450 k-points, 96 bands, k·p interpolation between the k-points): 68 s on 4 vCPUs (Intel Xeon)."]}}